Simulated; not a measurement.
{"formula": "C26H22N2O10S2", "space_group": "P-1", "property": "relaxed structure and formation energy", "method": {"name": "r²SCAN+rVV10", "program": "dft", "known_error": "On molecular and organic crystals with hydrogen in our tests, none with a Hubbard U, it put 14 formation energies 0.1 eV per atom below their measured enthalpies, and made volumes 5% too small, on average. Its competing phases and elements may have used any of our builds. Put on one zero, their energies agreed within 0.13 meV per atom in nine of ten, but about one magnetic run in fifty ended in another state."}, "notes": ["The hull is built from a list of measured and predicted phases of these elements, in the same method. Most of those were relaxed by a learned potential and then loosely by DFT, which in a few left the potential's cell as it was.", "The formation energy leaves out zero-point energy, which matters with so much hydrogen, and in our tests those of compounds rich in N–H bonds lay 0.06 to 0.19 eV per atom below their measured enthalpies.", "The cohesive energy is relative to free atoms, and not to free molecules.", "An organic compound can lie far above the hull and still keep, since its bonds change only over high barriers.", "The groups are judged by their atoms' distances, and leave out bonds to metals.", "A label such as C1 counts that element's sites, in the structure's order.", "The formation energy is relative to graphite, H₂ molecules, O₂ molecules, N₂ molecules and orthorhombic S₈.", "Our list of phases has no other structure of this formula, so none was compared.", "In a crystal of molecules, the gap in r²SCAN+rVV10 was typically 35 to 45% narrower than by G₀W₀ in our tests."], "values": {"formation_energy_eV_per_atom": -0.339, "energy_above_hull_meV_per_atom": 207, "cohesive_energy_eV_per_atom": 5.11, "band_gap_eV": 2.63, "gap_is_direct": false, "least_direct_gap_eV": 2.67, "density_g_per_cm3": 1.65, "volume_Å3_per_atom": 9.52, "magnetic_order": "none", "covalent_groups_of_non_metals_per_formula_unit": {"C12H12N2": 1, "C7H5O5S": 2}, "dimensions_of_bonding": 0, "is_polar": false, "nearest_neighbours_Å": {"H–O": 0.99, "H–N": 1.04, "C–H": 1.08, "C–O": 1.22, "C–C": 1.35, "O–S": 1.46}, "neighbours": {"C1, C2, C5, C7, C9, C10 and C12": "1 H at 1.08 Å and 2 C at 1.35 to 1.45 Å (C–C–C 119 to 124°)", "C3 and C13": "3 C at 1.39 to 1.49 Å", "C4 and C6": "1 H at 1.08 Å, 1 N at 1.34 Å and 1 C at 1.37 to 1.38 Å (N–C–C 120 to 121°)", "C8": "2 C at 1.39 Å (121° apart) and 1 S at 1.78 Å", "C11": "2 O at 1.22 and 1.33 Å (124° apart) and 1 C at 1.49 Å", "H1, H2, H3, H4, H5, H7, H8, H10 and H11": "1 C at 1.08 Å", "H6": "1 N at 1.04 Å, facing 1 O at 1.69 Å (N–H···O 170°)", "H9": "1 O at 0.99 Å, facing 1 O at 1.70 Å (O–H···O 160°)", "O1, O2 and O4": "1 S at 1.46 to 1.48 Å", "O3": "1 C at 1.22 Å", "O5": "1 H at 0.99 Å and 1 C at 1.33 Å", "N": "1 H at 1.04 Å and 2 C at 1.34 Å (C–N–C 122°)", "S": "3 O (2 at 1.46 and 1 at 1.48 Å) and 1 C at 1.78 Å"}, "lowest_mixture_of_other_formulas": [{"formula": "C", "share_of_atoms": 0.419}, {"formula": "H2O", "space_group": "R-3", "share_of_atoms": 0.339, "formation_energy_eV_per_atom": -1.067, "structure_is_from": "the Materials Project"}, {"formula": "(NH4)2SO4", "space_group": "Pna2_1", "share_of_atoms": 0.181, "formation_energy_eV_per_atom": -0.92, "structure_is_from": "the Materials Project"}, {"formula": "(NH4)2S5", "space_group": "P2_1/c", "share_of_atoms": 0.06, "formation_energy_eV_per_atom": -0.3, "structure_is_from": "the Materials Project"}], "energy_above_that_mixture_meV_per_atom": 207}, "structure": {"cell": {"a": 7.289, "b": 7.767, "c": 11.084, "alpha": 86.52, "beta": 88.38, "gamma": 70.46}, "sites": [["C", "2i", 0.0023, 0.0823, 0.4788], ["C", "2i", 0.0514, 0.2943, 0.3182], ["C", "2i", 0.0848, 0.1136, 0.3626], ["C", "2i", 0.1199, 0.3282, 0.2054], ["C", "2i", 0.1939, 0.971, 0.2911], ["C", "2i", 0.2579, 0.0124, 0.1792], ["C", "2i", 0.2541, 0.8268, 0.8872], ["C", "2i", 0.281, 0.9501, 0.7976], ["C", "2i", 0.3364, 0.6399, 0.8727], ["C", "2i", 0.3848, 0.8883, 0.6928], ["C", "2i", 0.4115, 0.3686, 0.4295], ["C", "2i", 0.4447, 0.5763, 0.7696], ["C", "2i", 0.468, 0.7004, 0.6791], ["H", "2i", 0.0308, 0.5914, 0.6296], ["H", "2i", 0.0612, 0.7971, 0.4697], ["H", "2i", 0.0979, 0.4648, 0.1662], ["H", "2i", 0.1657, 0.8748, 0.9664], ["H", "2i", 0.2274, 0.8288, 0.3216], ["H", "2i", 0.2657, 0.2116, 0.0516], ["H", "2i", 0.3136, 0.5433, 0.9411], ["H", "2i", 0.344, 0.9101, 0.1198], ["H", "2i", 0.339, 0.2833, 0.5846], ["H", "2i", 0.4032, 0.9834, 0.6222], ["H", "2i", 0.4911, 0.5692, 0.242], ["O", "2i", 0, 0.2273, 0.8795], ["O", "2i", 0.1871, 0.284, 0.7045], ["O", "2i", 0.3043, 0.526, 0.437], ["O", "2i", 0.3328, 0.2175, 0.9047], ["O", "2i", 0.4295, 0.2382, 0.5162], ["N", "2i", 0.2191, 0.1876, 0.1388], ["S", "2i", 0.1909, 0.1883, 0.8226]], "relaxed_in": "r²SCAN+rVV10", "before_relaxation": {"source": "a measured one from the Crystallography Open Database", "space_group": "P-1", "cell": {"a": 7.457, "b": 7.838, "c": 11.311, "alpha": 85.52, "beta": 86.63, "gamma": 69.55}, "sites": [["C", "2i", 0.002, 0.0799, 0.4775], ["C", "2i", 0.05, 0.2889, 0.3141], ["C", "2i", 0.083, 0.1109, 0.3602], ["C", "2i", 0.1187, 0.3205, 0.2026], ["C", "2i", 0.1909, 0.9682, 0.291], ["C", "2i", 0.2553, 0.007, 0.1805], ["C", "2i", 0.2567, 0.8244, 0.886], ["C", "2i", 0.2852, 0.9481, 0.7984], ["C", "2i", 0.3371, 0.6395, 0.8708], ["C", "2i", 0.3908, 0.8874, 0.6954], ["C", "2i", 0.4075, 0.3689, 0.4274], ["C", "2i", 0.4461, 0.5766, 0.7693], ["C", "2i", 0.4716, 0.7008, 0.6809], ["H", "2i", 0.0188, 0.6134, 0.6408], ["H", "2i", 0.0506, 0.8203, 0.4762], ["H", "2i", 0.0961, 0.4394, 0.1719], ["H", "2i", 0.184, 0.866, 0.9543], ["H", "2i", 0.2187, 0.8478, 0.32], ["H", "2i", 0.254, 0.198, 0.0693], ["H", "2i", 0.3179, 0.5567, 0.9291], ["H", "2i", 0.326, 0.9121, 0.1338], ["H", "2i", 0.344, 0.275, 0.57], ["H", "2i", 0.4076, 0.9706, 0.6364], ["H", "2i", 0.4981, 0.5481, 0.2397], ["O", "2i", 0.0064, 0.2254, 0.8779], ["O", "2i", 0.1989, 0.282, 0.7098], ["O", "2i", 0.3067, 0.5251, 0.4364], ["O", "2i", 0.3295, 0.2088, 0.9057], ["O", "2i", 0.4223, 0.2374, 0.5115], ["N", "2i", 0.2183, 0.1796, 0.1382], ["S", "2i", 0.1956, 0.1851, 0.824]]}}, "measured": ["Measured at 170 K: a = 7.457 Å, b = 7.838 Å, c = 11.311 Å, α = 85.52°, β = 86.63° and γ = 69.55° (Wu and Zhu, Acta Crystallographica E, 2014; COD 2240093). The relaxed volume is 4.4% smaller. In the measured cell, the relaxed fractional coordinates put every atom but H within 0.11 Å of its measured place, and every H within 0.25 Å. A measured place of H is often rough, above all where it was found with X-rays, which hardly see H and put it too near the atom that it is bonded to."], "notes_on_the_results": {"notes": ["DFT reaches this structure both by itself and after a learned potential has taken the relaxation's first steps. No distortion of lower symmetry was looked for, except any that an order of spins or orbitals brings, so the crystal may be unstable against one.", "The strongest bonds, judged by their lengths, form separate C₁₂H₁₂N₂ and C₇H₅O₅S groups, and the shortest contact between those is H–O at 1.69 Å. Between atoms other than H it is O–O at 2.66 Å.", "No moments survive from a start with parallel spins.", "The band gap is indirect, from the zone-boundary point k = (0.5, 0, 0.5) to the zone-boundary point k = (0, 0, 0.5). The least direct gap lies at the zone-boundary point k = (0.5, 0, 0.5). Here k is in the reciprocal axes of the conventional cell."]}, "run_times": {"relaxation_and_ground_state": ["The learned potential PET-MAD, first guess at the structure, which DFT may not use (62 atoms): 56 s on 4 vCPUs (AMD EPYC).", "r²SCAN+rVV10 single point, 2 runs (62 atoms, 18 k-points, spin-polarised): 29 to 30 s each on 16 vCPUs (Intel Xeon).", "r²SCAN+rVV10 relaxation, 4 runs (62 atoms): from 15 s (18 k-points, 2 steps) to 57 s (75 k-points, 2 steps) on 16 vCPUs, summing to 2.2 min.", "r²SCAN+rVV10 single point with band energies, 3 runs (62 atoms, 18 k-points): from 22 s (bands at 38 k-points) to 42 s (bands at 89 k-points) on 16 vCPUs (Intel Xeon), summing to 92 s.", "Together these used 79 vCPU-minutes."]}}